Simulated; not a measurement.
{"formula": "TaSeS", "space_group": "P3m1", "property": "optical response and colour of a metal", "method": {"name": "r²SCAN+rVV10", "program": "dft", "known_error": "In our tests on 21 metals, its reflectance near 633 nm missed the measured one by 4 percentage points in the median, but by 19 to 28 in copper, TiN and AuAl₂, and in an earlier test by 38 in VN."}, "notes": ["The spectrum is that of independent particles, without local fields or spin–orbit coupling. The free electrons' damping isn't calculated, but taken as 0.1 eV. The transitions between bands are smeared by 0.1 eV, and their lifetimes, which would smooth peaks and dips, are left out.", "Local fields would change ε most for light polarised perpendicular to its layers.", "The lowest plasmon is taken as the first energy at which ε₁ rises through zero with an ε₂ under 2, or under 5 if that zero is sharp. The strongest peak of energy loss can lie far higher. Over 8 eV ε₁ often grazes zero, so the plasmon can be many eV wide, and another zero could have counted. Its energy hasn't been tested against measurement."], "values": {"unscreened_plasma_energy_of_free_electrons_eV": 4.52, "least_unscreened_plasma_energy_over_polarisations_eV": 1.93, "polarisation_of_plasmon_and_onset": "across c", "lowest_plasmon_eV": 21.31, "interband_onset_eV": 0.51, "reflectance_percent": {"450 nm": 22, "550 nm": 39, "633 nm": 50, "650 nm": 51}, "permittivity_at_633_nm": {"ε1": -1.7, "ε2": 5.5}, "dip_in_reflectance": {"wavelength_nm": 400, "reflectance_percent": 21}, "interband_ε2": {"0.5 eV": 0.6, "0.75 eV": 10, "1 eV": 13, "1.25 eV": 13, "1.5 eV": 12, "2 eV": 4.9, "3 eV": 3.4, "5 eV": 7.2}, "plasmonic_quality_−ε1/ε2_at_633_nm": 0.32, "colour_CIELAB": {"L*": 69, "a*": 4, "b*": 24, "C*": 25}, "sunlight_absorbed_by_an_opaque_piece_percent": 54, "daylight_through_a_10_nm_film_percent": 56, "width_of_hyperbolic_range_eV": 0.12, "absorption_of_a_small_sphere_in_water_um2_per_um3": {"400 to 700 nm": 25, "700 to 1350 nm": 6.0}, "mean_interband_ε2_from_800_to_2500_nm": 11}, "structure": {"cell": {"a": 3.425, "c": 6.127}, "sites": [["Ta", "1a", 0, 0, 0], ["Se", "1b", "1/3", "2/3", 0.2732], ["S", "1c", "2/3", "1/3", 0.7586]], "relaxed_in": "r²SCAN+rVV10", "starting_structure": "a calculated one from the Materials Project"}, "ground_state": {"method": "r²SCAN+rVV10", "program": "dft", "energy_above_hull_meV_per_atom": 33, "magnetic_order": "none"}, "notes_on_the_results": {"notes": ["A reflectance is a flat surface's at normal incidence, and the colour is that of its mirror reflection in daylight. They and ε are means over polarisations. The film is free-standing, and the sunlight is AM1.5G. The sphere is far smaller than the wavelength, and a value for a range is a mean over photon energy. The dip is the lowest clear local minimum from 390 to 750 nm, and its place is only rough.", "The crystal is so anisotropic that the film is calculated from the whole tensor of ε, and not from its mean. The film's value is the daylight that passes through flat grains which are much wider than the wavelength, averaged over all their orientations, for unpolarised light that falls face on. A single crystal 10 nm thick would pass 51 to 63%, depending on its orientation. A film whose grains are far smaller than its thickness would pass 57%, by Bruggeman's effective medium. We haven't tested either model of the grains against a measured film, and grains of a size between them can give a value outside both.", "The free electrons' plasma energy is 4.52 eV (5.4 across c and 1.9 along c). The plasmon is given for light polarised across c, where the crystal conducts best. That polarisation's ε₁ first rises through zero at 2.54 eV, but with an ε₂ of 3.6 that is too damped to count as a plasmon. With such a loss a zero counts only if its width is under a fifth of its energy, and this one's width is 0.91 eV. The lowest zero that is sharp, or has little loss, is the plasmon at 21.31 eV. By axis, the lowest plasmons are: none under 8 eV (a zero at 2.54 eV is too damped) across c and 0.59 eV along c.", "Up to 8 eV, the mean ε₂ of the transitions between bands has local peaks of 13 at 1.1 eV, 10 at 5.4 eV and 11 at 6.6 eV. For light polarised across c, the ε₂ of the transitions between bands first reaches 1 at 0.51 eV. A clear window, in which it stays under 1 just above the plasmon, is looked for only where the plasmon lies under 5 eV.", "At 633 nm, by axis, ε is −6.4 + 6.6i across c and 7.6 + 3.2i along c. Depending on the polarisation, it reflects 62% across c and 24% along c, a contrast of 38 points.", "Between 0.5 and 5 eV, a small sphere of it in water absorbs with its most prominent peak at 2.29 eV, where its cross-section for each volume is 37 μm² per μm³ and ε is −2.3 + 4.3i for the polarisation that absorbs most. The sphere's plasmon needs ε₁ near −3.5 and a small ε₂.", "From 0.64 eV to 0.76 eV the crystal is hyperbolic: ε₁ is negative for one polarisation and positive for another, and in both larger in size than ε₂. The loss matters least at 0.67 eV, where ε is −33 + 20i across c and 2.4 + 1.4i along c. Its lower end is set by the positive ε₁, and just beyond it ε is 1.3 + 1.6i along c. Its upper end is set by the negative ε₁, and just beyond it ε is −22 + 23i across c.", "The remaining notes are on the crystal's structure and ground state.", "Another structure of this formula, one from our own calculations in space group Pmma, lies 31 meV per atom below the crystal."]}, "run_times": {"this_property": ["r²SCAN+rVV10 single point with independent-particle optics (3 atoms, 1,125 k-points, 42 bands, k·p interpolation between the k-points): 32 s on 4 vCPUs (Intel Xeon)."]}}